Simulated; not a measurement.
{"formula": "Mg3Sb2", "space_group": "P-3m1", "property": "relaxed structure and ground state", "method": {"name": "SCAN", "program": "VASP 6.6.1", "in_general": "The crystal is relaxed with density functional theory in VASP, a plane-wave PAW code, using SCAN, a meta-GGA functional, with spin. DFT starts from a learned potential's guess (PET-MAD or PET-OMat) where that lies near the starting structure, and from the starting structure too where the guess goes far. A few collinear magnetic orders are tried wherever a moment survives, and the relaxation keeps the starting symmetry unless such an order lowers it. All this is at 0 K, for perfectly ordered crystals, without zero-point energy, spin–orbit coupling, a Hubbard U or long-range dispersion forces. VASP gives the energies, forces and stresses, and our own optimiser moves the atoms and the cell, with the stress corrected for the finite cutoff."}, "structure": {"cell": {"a": 4.552, "c": 7.221}, "sites": [["Mg", "1a", 0, 0, 0], ["Mg", "2d", "1/3", "2/3", 0.3674], ["Sb", "2d", "1/3", "2/3", 0.7726]], "relaxed_in": "SCAN", "starting_structure": "a measured one from the Crystallography Open Database", "before_relaxation": {"space_group": "P-3m1", "cell": {"a": 4.573, "c": 7.229}, "sites": [["Mg", "1a", 0, 0, 0], ["Mg", "2d", "1/3", "2/3", 0.37], ["Sb", "2d", "1/3", "2/3", 0.765]]}}, "values": {"volume_Å3_per_atom": 25.91, "density_g_per_cm3": 4.06, "formation_energy_eV_per_atom": -0.416, "band_gap_eV": 0.44, "least_direct_gap_eV": 1.55, "magnetic_order": "none"}, "measured": ["Measured at an unlisted temperature: a = 4.573 Å and c = 7.229 Å (Zeitschrift für Physikalische Chemie, Abteilung B: Chemie der Elementarprozesse, Aufbau der Materie 21, 138, 1933; COD 1539534). Cells that old were often given in kX units, and so may be 0.2% too short. The relaxed volume is 1.0% smaller. In the measured cell, the relaxed fractional coordinates put every atom within 0.06 Å of its measured place."], "notes_on_the_results": {"notes": ["Relaxed Mg₃Sb₂: space group P-3m1, 5 atoms in the primitive cell, 25.91 Å³ per atom, 4.06 g/cm³", "Neighbours: Mg1 has 6 Sb at 3.10 Å [octahedron, angles 85 to 95°]. Mg2 has 4 Sb (3 at 2.82 and 1 at 2.93 Å) and 3 Mg at 3.25 Å. Sb has 7 Mg (3 at 2.82, 1 at 2.93 and 3 at 3.10 Å).", "Formation energy: −0.416 eV per atom, from hcp Mg (space group P6_3/mmc) and rhombohedral Sb (space group R-3m).", "Magnetism: no moments survive from a start with parallel spins.", "Band gap (SCAN): 0.44 eV, indirect, from Γ to a point near k = (0.44, 0, 0.33). The least direct gap is 1.55 eV, at Γ. Here k is in the reciprocal axes of the conventional cell."]}, "run_times": {"this_calculation": ["VASP, SCAN single point, 2 runs (5 atoms): 70 s (48 k-points, spin-polarised, light settings) and 2.0 min (240 k-points) on 4 vCPUs (AMD EPYC).", "The learned potential PET-OMat, finite-difference Hessian to precondition DFT's relaxation, 2 runs (5 atoms): 12 to 13 s each on 4 vCPUs (Intel Xeon).", "VASP, SCAN relaxation (5 atoms, 100 k-points, 3 steps): 3.3 min on 4 vCPUs (AMD EPYC).", "VASP, SCAN relaxation (5 atoms, 240 k-points, 3 steps): 2.1 min on 16 vCPUs (Intel Xeon).", "VASP, SCAN single point with band energies (5 atoms, 240 k-points, bands at 155 k-points): 7.6 min on 4 vCPUs (AMD EPYC).", "Together these used 92 vCPU-minutes."]}}